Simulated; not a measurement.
{"formula": "MgTiO3", "space_group": "P-1", "property": "electric field gradients and quadrupole couplings", "method": {"name": "r²SCAN", "program": "dft", "known_error": "In our tests on 74 crystals, 83 quadrupole couplings of various elements lay typically 10% from the measured ones, and within 25% four times in five, though small ones can be far off."}, "notes": ["The gradients are for atoms at rest. Vzz is the tensor's principal value of largest size. A coupling is the size of eQVzz/h, for the isotope's tabulated quadrupole moment Q (Stone, IAEA, INDC(NDS)-0833, 2021). A site's number counts its element's sites in the structure's order.", "The remaining notes are on the crystal's structure and ground state.", "In a wide-gap oxide of Ti, V, Nb, Ta, Mo or W, the gap in r²SCAN is typically 0 to 15% below the measured edge of absorption, by our tests."], "caution": "Some of these results are doubtful; see the notes after them.", "structure": {"cell": {"a": 5.421, "b": 5.466, "c": 5.714, "alpha": 64.89, "beta": 70.92, "gamma": 71.89}, "sites": [["Mg", "2i", 0.0772, 0.451, 0.2457], ["Ti", "2i", 0.4127, 0.7496, 0.5756], ["O", "2i", 0.1643, 0.6852, 0.8716], ["O", "2i", 0.267, 0.5415, 0.4539], ["O", "2i", 0.3466, 0.1049, 0.3417]], "relaxed_in": "r²SCAN", "starting_structure": "a calculated one from the Alexandria database"}, "values": {"sites": {"Mg": {"Vzz_1e21_V_per_m2": -1.15, "asymmetry": 0.88, "isotope": "25Mg", "quadrupole_coupling_size_MHz": 5.56, "highest_NQR_line_MHz": 1.5}, "Ti": {"Vzz_1e21_V_per_m2": 3.3, "asymmetry": 0.73, "Vzz_axis": "at 58° to its shortest bond (to O)", "isotope": "49Ti", "quadrupole_coupling_size_MHz": 19.7, "highest_NQR_line_MHz": 3.98}, "O1": {"Vzz_1e21_V_per_m2": -1.36, "asymmetry": 0.5, "isotope": "17O", "quadrupole_coupling_size_MHz": 0.844, "highest_NQR_line_MHz": 0.242}, "O2": {"Vzz_1e21_V_per_m2": 1.47, "asymmetry": 1.0, "isotope": "17O", "quadrupole_coupling_size_MHz": 0.91, "highest_NQR_line_MHz": 0.241}, "O3": {"Vzz_1e21_V_per_m2": -1.98, "asymmetry": 0.27, "isotope": "17O", "quadrupole_coupling_size_MHz": 1.22, "highest_NQR_line_MHz": 0.362}}}, "ground_state": {"method": "r²SCAN", "program": "dft", "energy_above_hull_meV_per_atom": 134, "magnetic_order": "none"}, "notes_on_the_results": {"notes": ["Where the asymmetry is near 1, Vzz's sign and axis say little.", "The remaining notes are on the crystal's structure and ground state.", "The crystal lies 134 meV per atom above another structure of this formula, a measured one (COD 9003758) in space group R-3."]}, "run_times": {"this_property": ["r²SCAN single point with electric field gradients (10 atoms, 252 k-points): 7 s on 16 vCPUs (AMD EPYC)."]}}